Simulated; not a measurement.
{"formula": "MgPSeS2", "space_group": "C2/m", "property": "electronic permittivity and Born charges", "method": {"name": "HSE06 perturbation theory, with the ions held, on the structure from r²SCAN+rVV10", "program": "dft", "known_error": "In our tests of HSE06 on 19 crystals without moments, the electronic permittivity was typically 2% from the measured one, and at worst 35% too low."}, "notes": ["The indices and the reflectance, at normal incidence, hold well below the gap and above the vibrations, and the polarisability is by Clausius and Mossotti's relation. A single permittivity is a mean over directions, and the single index and the reflectance follow from the mean electronic permittivity. The principal indices are listed lowest first, and the birefringence is their spread.", "Tensors have x along a and y in the plane of a and b, and a Born tensor is that of the atom at its site's listed position, with a row for each direction of the field.", "The structure's stability wasn't tested in HSE06.", "The remaining notes are on the crystal's structure and ground state.", "The gap in r²SCAN+rVV10 is typically 20 to 30% too narrow, by our tests."], "structure": {"cell": {"a": 6.222, "b": 10.607, "c": 6.987, "beta": 106.26}, "sites": [["Mg", "4g", 0, 0.1696, 0], ["P", "4i", 0.4397, 0, 0.836], ["Se", "4i", 0.2545, 0, 0.2606], ["S", "8j", 0.2409, 0.3385, 0.239]], "relaxed_in": "r²SCAN+rVV10", "starting_structure": "a calculated one from the Open Quantum Materials Database"}, "values": {"electronic_permittivity": 5.0, "refractive_index": 2.24, "principal_refractive_indices": [1.989, 2.327, 2.37], "birefringence": 0.381, "reflectance_below_the_gap": 0.146, "electronic_polarisability_Å3_per_formula_unit": 15.1, "electronic_permittivity_tensor": [[5.61, 0, -0.09], [0, 5.41, 0], [-0.09, 0, 3.96]], "born_charges_e": [{"site": "Mg", "mean": 2.1, "tensor": [[2.5, 0, 0.03], [0, 2.55, 0], [0.05, 0, 1.25]]}, {"site": "P", "mean": 1.99, "tensor": [[2.56, 0, -0.14], [0, 2.47, 0], [-0.06, 0, 0.94]]}, {"site": "Se", "mean": -1.17, "tensor": [[-1.69, 0, -0.08], [0, -1.14, 0], [0.06, 0, -0.68]]}, {"site": "S", "mean": -1.46, "tensor": [[-1.68, 0.45, 0.1], [0.42, -1.94, -0.14], [-0.02, 0.04, -0.76]]}]}, "ground_state": {"method": "r²SCAN+rVV10", "program": "dft", "energy_above_hull_meV_per_atom": 5, "magnetic_order": "none"}, "notes_on_the_results": {"notes": ["Light that passes straight through the layers has indices of 2.327 and 2.369, which differ by 0.042."]}, "run_times": {"this_property": ["HSE06 single point (10 atoms, 3×3×3 k-mesh): 10 s on 16 vCPUs (AMD EPYC).", "HSE06 DFPT permittivity and Born charges with their ground state (10 atoms, 3×3×3 k-mesh, further k-points of its own for the field's response): 1.8 min on 16 vCPUs (AMD EPYC).", "Together these used 31 vCPU-minutes."]}}